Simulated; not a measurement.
{"formula": "Ti5MnPt6", "space_group": "Immm", "property": "magnetocrystalline anisotropy and orbital moments", "method": {"name": "r²SCAN with spin–orbit coupling, in the projected form, by second variation, summed by tetrahedra", "program": "dft", "known_error": "On 20 ferromagnetic metals in our tests, given their measured structures and orders, it had the measured easy direction for 16 and the anisotropy constant within a factor of two for 10, but another order can reverse its sign. r²SCAN has no unique form for spins that can tilt. On 60 random magnets with small cells, in the DFT code but with smearing, older PAW data and coarser k-meshes, the spin–orbit part in its multicollinear form, which we trust less, differed from the projected form's by a median of 21%, and had the other sign for 6. In the projected form, second variation came within 10% of self-consistent runs for 56 of the 58 of those that had both."}, "notes": ["With so heavy an element, second variation can be a third off a self-consistent result.", "The anisotropy is for 0 K, and includes the dipolar energy. We haven't tested the orbital moments against measurements.", "An element's sites are numbered as they come in the structure.", "The remaining notes are on the crystal's structure and ground state.", "r²SCAN can give a metal moments that are too large, or that the real one lacks, and can choose the wrong order."], "values": {"anisotropy_constant_MJ_per_m3": 1.09, "anisotropy_energy_meV_per_magnetic_atom": 1.2, "easy_axis": "c", "hard_axis": "a", "direction_is_clear_of_the_k_point_error": true, "orbital_moments_μB": {"spins along c": {"Ti1": -0.006, "Ti2": -0.002, "Ti3": -0.007, "Mn": 0.024, "Pt1": 0.011, "Pt2": 0.015}, "spins along b": {"Ti1": 0.008, "Ti2": -0.002, "Ti3": 0.0, "Mn": 0.024, "Pt1": 0.015, "Pt2": 0.007}}}, "structure": {"cell": {"a": 3.978, "b": 7.692, "c": 11.948}, "sites": [["Ti", "2a", 0, 0, 0], ["Ti", "4i", 0, 0, 0.333], ["Ti", "4j", 0.5, 0, 0.1665], ["Mn", "2d", 0.5, 0, 0.5], ["Pt", "4h", 0, 0.2499, 0.5], ["Pt", "8l", 0, 0.2507, 0.1668]], "relaxed_in": "r²SCAN", "starting_structure": "a calculated one from the Alexandria database"}, "ground_state": {"method": "r²SCAN", "program": "dft", "energy_above_hull_meV_per_atom": 19, "magnetic_order": "ferrimagnetic"}, "notes_on_the_results": {"notes": ["Spin–orbit coupling is added to the collinear state by second variation. In r²SCAN the spin moments within atomic spheres are Ti1 −0.37, Ti2 −0.56, Ti3 −0.78, Mn 3.90, Pt1 0.06, Pt2 0.05 μB. The magnetic atoms are taken to be those of Mn.", "The easiest direction is c. Spins along b cost 1.24 meV per magnetic atom more, and along a, the hardest, 1.94. The barrier between the first two is K = 1.09 MJ/m³, to within about 0.07 from the k-points and how they are summed.", "In meV per magnetic atom, the energy along b less that along c is made of +1.33 from spin–orbit coupling in second variation with smearing, −0.07 from removing the smearing and −0.02 from the dipolar fields between the atoms (without a sample's shape). Half the change in each element's spin–orbit energy is Ti −0.05, Mn +0.13, Pt +1.09. That splits what two elements cause together equally between them, and would add up to the first part if second order were exact.", "Orbital moments are means over a site's atoms, projected on orthogonalised (Löwdin) atomic orbitals, in second variation, and positive where parallel to the atom's spin.", "The dipolar part is summed over the spin density of the run without spin–orbit coupling. It leaves out each atom's field on itself, taking an atom to be all the points that lie nearest to it.", "In its projected form, r²SCAN sees the spin density only along the direction that is being tested, so a tilt of the spins away from that direction has no exchange field.", "The finest k-mesh has 10,125 points. The directions' energies are summed on it by tetrahedra, which have no smearing but converge more slowly with the k-mesh. The density, the spin and orbital moments and the elements' shares have a Gaussian smearing of 0.1 eV. The PAW data and the cutoff, of 627 eV, are the defaults of the DFT code."]}, "run_times": {"this_property": ["r²SCAN single point (12 atoms, 375 k-points, spin-polarised): 5.4 min on 8 vCPUs (Intel Xeon).", "NumPy and SciPy, dipolar sum over the spin density: 55 s on 8 vCPUs (Intel Xeon).", "r²SCAN single point with force-theorem magnetic anisotropy, continued from the converged state, 2 runs (12 atoms, 375 k-points, spin-polarised): 12 min (3,000-point k-mesh for the non-self-consistent bands) and 21 min (10,125-point k-mesh for the non-self-consistent bands) on 8 vCPUs (Intel Xeon).", "Together these used 5.3 vCPU-hours."]}}